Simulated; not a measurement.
{"formula": "Sc9HfIn2", "space_group": "P4/mmm", "property": "a calculation that gave no result", "of": {"calculation": "magnetocrystalline anisotropy", "settings": {"functional": "r2SCAN", "self-consistent": false}}, "method": {"name": "magnetocrystalline anisotropy, for the crystal as relaxed in r²SCAN", "program": "dft"}, "notes": ["The remaining notes are on the crystal's structure and ground state.", "r²SCAN can give a metal moments that are too large, or that the real one lacks, and can choose the wrong order."], "structure": {"cell": {"a": 4.545, "c": 13.637}, "sites": [["Sc", "1a", 0, 0, 0], ["Sc", "2e", 0, 0.5, 0.5], ["Sc", "2g", 0, 0, 0.3381], ["Sc", "4i", 0, 0.5, 0.1666], ["Hf", "1c", 0.5, 0.5, 0], ["In", "2h", 0.5, 0.5, 0.3347]], "relaxed_in": "r²SCAN", "starting_structure": "a calculated one from the Alexandria database"}, "ground_state": {"method": "r²SCAN", "program": "dft", "energy_above_hull_meV_per_atom": 52, "magnetic_order": "ferromagnetic"}, "notes_on_the_results": {"notes": ["The anisotropy is not settled, since the spins' response to spin–orbit coupling could not be solved."]}, "run_times": {"this_calculation": ["r²SCAN single point with force-theorem magnetic anisotropy, stopped by an error (12 atoms, 128 k-points, spin-polarised): 38 s on 16 vCPUs (AMD EPYC)."]}}